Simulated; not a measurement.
{"formula": "GdCu3Mn4O12", "space_group": "Im-3", "property": "optical response and colour of a metal", "method": {"name": "r²SCAN+U (U = 3 eV on Cu and 1.7 eV on Mn)", "program": "dft", "known_error": "In our tests on 21 metals, its reflectance near 633 nm missed the measured one by 4 percentage points in the median, but by 19 to 28 in copper, TiN and AuAl₂, and in an earlier test by 38 in VN."}, "notes": ["The spectrum is that of independent particles, without local fields or spin–orbit coupling. The free electrons' damping isn't calculated, but taken as 0.1 eV. The transitions between bands are smeared by 0.1 eV, and their lifetimes, which would smooth peaks and dips, are left out.", "A reflectance is a flat surface's at normal incidence, and the colour is that of its mirror reflection in daylight. They and ε are means over polarisations. The film is free-standing and has that mean ε, and the sunlight is AM1.5G. The sphere is far smaller than the wavelength, and a value for a range is a mean over photon energy. The dip is the lowest clear local minimum from 390 to 750 nm, and its place is only rough.", "These are the figures of the magnetic order that is given, and can change much with that order. The plasma energy and colour can be far off if the moments are false. r²SCAN+U misplaces the f levels of Gd, so the transitions from or to them are unreliable.", "The lowest plasmon is taken as the first energy at which ε₁ rises through zero with an ε₂ under 2, or under 5 if that zero is sharp. The strongest peak of energy loss can lie far higher. Over 8 eV ε₁ often grazes zero, so the plasmon can be many eV wide, and another zero could have counted. Its energy hasn't been tested against measurement.", "The remaining notes are on the crystal's structure and ground state.", "r²SCAN+U can choose the wrong magnetic order, or give one to a crystal that really has none."], "caution": "The crystal's structure or ground state is in some doubt; see the notes after the results.", "values": {"unscreened_plasma_energy_of_free_electrons_eV": 2.07, "lowest_plasmon_eV": 9.33, "interband_onset_eV": null, "reflectance_percent": {"450 nm": 29, "550 nm": 22, "633 nm": 22, "650 nm": 23}, "permittivity_at_633_nm": {"ε1": 6.0, "ε2": 3.7}, "dip_in_reflectance": {"wavelength_nm": 580, "reflectance_percent": 21}, "interband_ε2": {"0.5 eV": 4.5, "0.75 eV": 2.1, "1 eV": 1.5, "1.25 eV": 1.4, "1.5 eV": 1.8, "2 eV": 3.4, "3 eV": 6.2, "5 eV": 6.3}, "colour_CIELAB": {"L*": 55, "a*": 3, "b*": -9, "C*": 9}, "sunlight_absorbed_by_an_opaque_piece_percent": 75, "daylight_through_a_10_nm_film_percent": 69, "absorption_of_a_small_sphere_in_water_um2_per_um3": {"400 to 700 nm": 7.4, "700 to 1350 nm": 3.6}, "mean_interband_ε2_from_800_to_2500_nm": 1.9}, "structure": {"cell": {"a": 7.273}, "sites": [["Gd", "2a", 0, 0, 0], ["Cu", "6b", 0, 0.5, 0.5], ["Mn", "8c", 0.25, 0.25, 0.25], ["O", "24g", 0, 0.1793, 0.2986]], "relaxed_in": "r²SCAN+U (U = 3 eV on Cu and 1.7 eV on Mn)", "starting_structure": "a calculated one from the Materials Project"}, "ground_state": {"method": "r²SCAN+U", "program": "dft", "energy_above_hull_meV_per_atom": 0, "magnetic_order": "ferrimagnetic", "kind_of_order_is_decided_in_this_method": false}, "notes_on_the_results": {"notes": ["The mean ε₁ first rises through zero at 0.82 eV, but with an ε₂ of 2.5 that is too damped to count as a plasmon. With such a loss a zero counts only if its width is under a fifth of its energy, and this one's width is 0.23 eV, which depends on the assumed damping. The lowest zero that is sharp, or has little loss, is the plasmon at 9.33 eV.", "Up to 8 eV, the mean ε₂ of the transitions between bands has local peaks of 4.4 at 1.8 eV and 8.1 at 4.3 eV. It is already over 1 at 0.3 eV, the lowest energy that is looked at, so no onset is given. A clear window, in which it stays under 1 just above the plasmon, is looked for only where the plasmon lies under 5 eV.", "Between 0.5 and 5 eV, a small sphere of it in water absorbs with its most prominent peak at 0.72 eV, where its cross-section for each volume is 21 μm² per μm³ and ε is −2.7 + 3.4i. By 5 eV that cross-section has risen further, to 53. The sphere's plasmon needs ε₁ near −3.5 and a small ε₂.", "The remaining notes are on the crystal's structure and ground state.", "The magnetic order is undecided, since the lowest states are too close to rank with confidence.", "The Mn ions lie on a symmetry axis and, by a rough count from the net moment, may have their d level partly filled, and no run started from a Jahn–Teller distortion that alternates from ion to ion. So r²SCAN+U could have missed a gap that needs such a distortion, or an order of the orbitals or charges.", "The ground state's Fermi level lies about 0.6 eV above a gap of about 0.4 eV, with 1 electron between them for every 20 atoms.", "The crystal comes out as a metal with its U, which suits insulators: a U favours moments, and an order of charges or orbitals that would open a gap can be missed."]}, "run_times": {"this_property": ["r²SCAN+U single point with independent-particle optics (20 atoms, 8×8×8 k-mesh, 205 bands, k·p interpolation between the k-points, spin-polarised): 61 s on 16 vCPUs (AMD EPYC)."]}}